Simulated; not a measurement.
{"formula": "Co2MnAl", "space_group": "Fm-3m", "property": "thermal expansion", "method": {"name": "the quasi-harmonic approximation to first order (Grüneisen's relation), by finite displacements in r²SCAN", "program": "The DFT code for the forces and stresses, with our own scripts for the phonons and their sums", "known_error": "In our test of r²SCAN on 24 metals, mostly elements, the mean coefficient near 300 K was typically 10% from the measured one, and nine in ten were within 27%."}, "notes": ["The phonons are frozen waves at 3 special wavevectors, in supercells of up to 16 atoms, with the crystal pulled and pushed by up to 0.8%.", "The modes and the stiffness are kept as at 0 K, so above 300 K a real crystal's coefficient usually rises further than these do.", "The full quasi-harmonic approximation, which lets the crystal soften as it swells, is no surer than the first order. Here the full approximation takes each frequency as a straight line in the strain. In our test on seven cubic crystals, a fifth to a third of its rise over the first-order value came from that simplification.", "In our test, a finer set of wavevectors typically moved the Grüneisen parameter of a group of modes by under 0.1, but by up to 0.4, and its mean frequency by up to 6%.", "The listed modes are at the volume of 0 K, and their Grüneisen parameters are for pressure from all sides. A single mode's is less sure than a group's, above all at a low frequency.", "Left out are defects, melting and other changes of phase, and any anharmonicity beyond the modes' shift with strain.", "The spins are held in their order of 0 K at every temperature, so the change of volume as that order is lost, as in Invar, is left out too, as is their heat capacity.", "In our test the first-order coefficient in plain r²SCAN was 15% too low for Ti, and 11% for Cu.", "In our test of r²SCAN on magnetic metals, the mean coefficient was 1% too high for Fe, 18% too high for Co, 19% too low for Ni (against values from memory), and 2.4 times the measured one for Cr, which is near its Néel point.", "A mean coefficient is over the directions, and at one temperature unless a range is named. The bulk moduli are Reuss's bound. Those at 0 and 300 K are the static lattice's at those temperatures' volumes, so they have only the softening that comes from swelling. The modes are grouped by frequency, and their Grüneisen parameters are weighted by heat capacity. Those, the thermal pressures and any compliances are at the volume of 0 K with zero-point motion, and the mean coefficient is the thermal pressure over three times the modulus there.", "Wavevectors q are in the reciprocal axes of the conventional cell.", "The remaining notes are on the crystal's structure and ground state.", "r²SCAN puts the magnetic metals Cr, Fe and Co too low in energy beside many of their compounds, so one that has been made can seem unstable, most of all where that element is among its competing phases.", "r²SCAN can give a metal moments that are too large, or that the real one lacks, and can choose the wrong order."], "structure": {"cell": {"a": 5.661}, "sites": [["Co", "8c", 0.25, 0.25, 0.25], ["Mn", "4a", 0, 0, 0], ["Al", "4b", 0.5, 0.5, 0.5]], "relaxed_in": "r²SCAN", "starting_structure": "a calculated one from the Materials Project"}, "values": {"mean_linear_expansion_at_300_K_1e-6_per_K": 10.8, "mean_linear_expansion_by_temperature_1e-6_per_K": {"100 K": 4.8, "200 K": 9.2, "300 K": 10.8, "400 K": 11.5, "500 K": 12.0, "700 K": 12.6, "1000 K": 13.2, "1300 K": 13.8}, "mean_linear_expansion_from_300_to_1000_K_1e-6_per_K": 12.3, "fully_quasi_harmonic_expansion_at_300_K_1e-6_per_K": 11.4, "electrons_part_of_expansion_1e-6_per_K": 0.5, "mean_gruneisen_parameter_at_300_K": 1.8, "mean_frequency_by_third_of_the_modes_cm-1": {"lowest": 170, "middle": 244, "highest": 339}, "gruneisen_parameter_by_third_of_the_modes": {"lowest": 1.8, "middle": 1.7, "highest": 1.8}, "part_of_mean_expansion_by_third_of_the_modes_1e-6_per_K": {"lowest": 3.7, "middle": 3.3, "highest": 3.2}, "thermal_pressure_at_300_K_MPa_per_K": 5.8, "zero_point_swelling_percent_of_volume": 0.63, "volume_at_300_K_Å3_per_atom": 11.48, "density_at_300_K_g_per_cm3": 7.23, "static_bulk_modulus_GPa": 187, "bulk_modulus_at_0_K_GPa": 181, "bulk_modulus_at_300_K_GPa": 175, "heat_capacity_at_constant_pressure_at_300_K_J_per_K_mol_atoms": 22.8, "specific_heat_at_300_K_J_per_g_K": 0.456, "electrons_part_of_heat_capacity_J_per_K_mol_atoms": 0.4, "calculated_wavevectors": [{"at": "q = (1/2, 0, 0)", "percent_of_zone": 25.0, "modes_as_cm-1_and_gruneisen_parameter": [[135, 1.5], [135, 1.5], [163, 2.1], [196, 2.2], [196, 2.2], [237, 1.89], [258, 1.7], [278, 1.62], [278, 1.62], [353, 1.95], [362, 1.76], [362, 1.76]]}, {"at": "q = (1/2, 1/2, 0)", "percent_of_zone": 50.0, "modes_as_cm-1_and_gruneisen_parameter": [[117, 1.5], [171, 1.45], [181, 2.0], [200, 1.74], [226, 1.73], [232, 1.95], [263, 1.72], [272, 1.52], [275, 1.95], [352, 1.86], [359, 1.69], [360, 1.77]]}, {"at": "W", "percent_of_zone": 25.0, "modes_as_cm-1_and_gruneisen_parameter": [[172, 2.11], [189, 1.56], [196, 1.71], [196, 1.71], [219, 1.36], [241, 1.3], [243, 1.55], [243, 1.55], [287, 1.92], [354, 1.79], [363, 1.86], [363, 1.86]]}]}, "ground_state": {"method": "r²SCAN", "program": "dft", "energy_above_hull_meV_per_atom": 8, "magnetic_order": "ferromagnetic"}, "notes_on_the_results": {"notes": ["The wavevectors were chosen by the learned potential PET-OMat, which gives 10.1 × 10⁻⁶/K for the mean coefficient, on a structure that the potential relaxed and DFT didn't. In our tests such a set typically missed a denser one's mean coefficient by 1%, and one time in ten by 4%.", "No mode at these wavevectors has a negative Grüneisen parameter.", "In DFT the crystal has no imaginary mode at the wavevectors that were calculated for these numbers, near the volume that zero-point motion gives it. The electrons are smeared by 0.25 eV, which can hide an instability that comes from states near the Fermi level. The crystal is stable throughout the zone in the learned potential PET-OMat, on a structure that the potential relaxed and DFT didn't.", "A separate calculation of its harmonic spectrum, by frozen waves, found no imaginary mode at its own wavevectors."]}, "run_times": {"this_property": ["The learned potential PET-OMat, relaxation, and quasi-harmonic phonons in supercells (4-atom unit cell): 33 s on 4 vCPUs (AMD EPYC).", "r²SCAN single point, 6 runs (4 atoms, 14×14×14 k-mesh, spin-polarised): 15 to 20 s each on 4 vCPUs (AMD EPYC), summing to 1.8 min.", "r²SCAN single point, 10 runs (16 atoms, spin-polarised): from 32 s (128 k-points) to 49 s (160 k-points) on 16 vCPUs (AMD EPYC), summing to 6.7 min.", "Together these used 1.9 vCPU-hours."]}}